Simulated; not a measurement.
{"formula": "KPrS2", "space_group": "R-3m", "property": "band gap", "method": {"name": "HSE06, without phonons or spin–orbit coupling", "program": "our DFT code", "known_error": "In our tests on six semiconductors with 4f electrons in the core, HSE06's gap was narrower than the measured one, mostly an edge of absorption, by 0.35 eV on average and by up to 0.6."}, "notes": ["Real 4f levels can lie within the gap, and absorb light below it.", "Coordinates of k are in the reciprocal axes of the conventional cell.", "The remaining notes are on the crystal's structure and ground state.", "Pr is calculated as trivalent, with its 4f electrons held in the core, so their moment and levels are left out. Its PAW file is pslibrary's, regenerated with an added f projector that was set by agreement with VASP."], "caution": "The crystal's structure or ground state is in some doubt; see the notes after the results.", "values": {"band_gap_eV": 3.12, "gap_type": "indirect", "valence_top_at": "Γ", "conduction_bottom_at": "zone-boundary point k = (0, 0.5, 1)", "least_direct_gap_eV": 3.61, "least_direct_gap_at": "zone-boundary point k = (0, 0.5, 1)"}, "structure": {"cell": {"a": 4.206, "c": 21.872}, "sites": [["K", "3a", 0, 0, 0], ["Pr", "3b", 0, 0, 0.5], ["S", "6c", 0, 0, 0.2375]], "relaxed_in": "r²SCAN+rVV10", "starting_structure": "a measured one from the Crystallography Open Database"}, "ground_state": {"method": "r²SCAN+rVV10", "program": "our DFT code", "energy_above_hull_meV_per_atom": 0, "band_gap_eV": 2.53, "magnetic_order_without_4f_moments": "none"}, "notes_on_the_results": {"notes": ["The remaining notes are on the crystal's structure and ground state.", "Learned potentials relaxed some other structures of this formula and put them higher, and DFT didn't calculate them, so one may still be lower."]}, "run_times": {"this_property": ["Our DFT code, HSE06 single point with band energies (4 atoms, 108 k-points, bands at 2 k-points): 18 s on 16 vCPUs (Intel Xeon)."]}}